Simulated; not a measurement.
{"formula": "ErPdSb", "space_group": "F-43m", "property": "the elastic constants, and the bulk, shear and Young's moduli", "method": {"name": "small strains, starting from the crystal as relaxed in r²SCAN", "program": "VASP 6.6.1", "run_in": "r²SCAN", "as_run": ["VASP strained the relaxed crystal, in r²SCAN."], "in_general": "The cell is strained slightly along each independent direction, its atoms are relaxed, and the elastic constants are read from the stresses, in the ground state's own method and magnetic order. The moduli are Hill's means for a dense polycrystal at 0 K. They say how a perfect crystal gives at first, and nothing of when it yields or breaks. Our DFT code, VASP or ABINIT gives the forces and stresses, and our own scripts fit the constants to them. Outside our DFT code they also relax the atoms, and they correct VASP's stress for its cutoff.", "caveats": ["Our PAW files hold the 4f electrons of Er in the core, as those of a trivalent ion, so its 4f moments and levels are left out unless a method treats that shell by name."]}, "notes": ["VASP strained the relaxed crystal, in r²SCAN."], "structure": {"cell": {"a": 6.52}, "sites": [["Er", "4a", 0, 0, 0], ["Pd", "4c", 0.25, 0.25, 0.25], ["Sb", "4b", 0.5, 0.5, 0.5]], "relaxed_in": "r²SCAN", "starting_structure": "a calculated one from the Materials Project"}, "values": {"bulk_modulus_in_GPa": 101, "shear_modulus_in_GPa": 50, "Young's_modulus_in_GPa": 128}, "notes_on_the_results": {"notes": ["Elastic constants in GPa (atoms relaxed under strains of about 1%): C₁₁ = 159, C₁₂ = 71.3, C₄₄ = 53.9.", "A polycrystal, by Hill's mean: bulk modulus 101 GPa, shear modulus 49.7 GPa, Young's modulus 128 GPa, Poisson's ratio 0.29."]}, "run_times": {"this_calculation": ["The learned potential PET-OMat, finite-difference Hessian to precondition DFT's relaxation, 2 runs (3 atoms): 15 s each on 4 vCPUs (AMD EPYC).", "VASP, r²SCAN relaxation in a fixed cell for the elastic constants, 2 runs (3 atoms, 16×16×16 k-mesh, 2 steps): 6.3 to 6.5 min each on 16 vCPUs (AMD EPYC).", "Together these used 3.5 vCPU-hours."]}}